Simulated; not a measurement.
{"formula": "CrCo7", "space_group": "P-6m2", "property": "plasma frequency and Fermi velocity", "method": {"name": "r²SCAN", "program": "The DFT code and BoltzTraP2 26.3.1", "known_error": "In our tests on 28 metals, its plasma frequencies missed the measured ones by 13% in the median and were mostly too high, most of all in the magnets Fe and FeSn, at 1.7 and 2.6 times the measured."}, "notes": ["BoltzTraP2 interpolated the bands from 189 irreducible k-points. The sums over the Fermi surface are at 300 K, without spin–orbit coupling. The plasma frequency is Drude's, unscreened. All electrons are taken to have one mean free path λ, which isn't calculated. Correlations that make electrons heavier are left out.", "These are the figures of the magnetic order that is given, and can change much with that order.", "The remaining notes are on the crystal's structure and ground state.", "r²SCAN puts the magnetic metals Cr, Fe and Co too low in energy beside many of their compounds, so one that has been made can seem unstable, most of all where that element is among its competing phases.", "r²SCAN can give a metal moments that are too large, or that the real one lacks, and can choose the wrong order."], "structure": {"cell": {"a": 5.002, "c": 4.01}, "sites": [["Cr", "1a", 0, 0, 0], ["Co", "1d", "1/3", "2/3", 0.5], ["Co", "3j", 0.5003, 0.4997, 0], ["Co", "3k", 0.8298, 0.1702, 0.5]], "relaxed_in": "r²SCAN", "starting_structure": "a calculated one from the Alexandria database"}, "values": {"plasma_frequency_eV": 4.31, "rms_fermi_velocity_1e5_m_per_s": 3.06, "resistivity_times_mean_free_path_1e-16_ohm_m2": 9.68, "lowest_plasma_frequency_eV": 3.5, "highest_plasma_frequency_eV": 5.6, "resistivity_times_mean_free_path_along_best_axis_1e-16_ohm_m2": 5.62, "resistivity_times_mean_free_path_along_worst_axis_1e-16_ohm_m2": 15.2, "spin_polarisation_of_current_percent": 18}, "ground_state": {"method": "r²SCAN", "program": "dft", "energy_above_hull_meV_per_atom": 108, "magnetic_order": "ferrimagnetic"}, "notes_on_the_results": {"notes": ["The plasma frequency is 3.50 eV in the ab plane and 5.60 along c, with a root mean square of 4.31.", "The resistivity times λ is 15.2 × 10⁻¹⁶ Ω m² in the ab plane and 5.62 along c, with a harmonic mean of 9.68.", "The mean plasma frequency is 3.31 eV for the majority spin and 2.76 eV for the minority spin, which add in squares. In these sums the two spins have 0.15 and 0.67 states per eV and atom, with root-mean-square velocities of 5.50 and 2.17 × 10⁵ m/s. With one relaxation time, the current's spin polarisation is 18%, in favour of the majority spin."]}, "run_times": {"this_property": ["r²SCAN single point with band energies, 3 runs (8 atoms, 1,200 k-points, spin-polarised): from 16 s (bands at 84 k-points) to 31 s (bands at 320 k-points) on 16 vCPUs (AMD EPYC), summing to 68 s.", "BoltzTraP2, band interpolation and Boltzmann transport, 2 runs (8 atoms): 11 s (19 bands, 84 irreducible k-points) and 13 s (20 bands, 189 irreducible k-points) on 4 vCPUs (AMD EPYC).", "Together these used 20 vCPU-minutes."]}}